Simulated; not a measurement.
{"material": "amorphous GeSiO₄ on 4H-SiC", "family": "amorphous insulators on GaN and silicon carbide", "design": {"channel": "4H-SiC", "host": "Ge", "guest": "Si", "share": 0.5, "nitrogen": 0}, "what": "one cell of amorphous GeSiO₄", "formula": "Ge19O76Si19", "method": "Quenched from the melt with the learned potential PET-MAD, which also gave the vibrations, and relaxed with its cell in r²SCAN (our DFT code). The gap with vibrations is from one snapshot, so its difference from the gap at rest is noisy. A gap is at Γ. It passes over one filled level for every 20 anions, and up to as many empty ones that are spread over fewer than ten atoms. The optical permittivity is from r²SCAN in VASP.", "check_against_measurements": {"summary": "Barriers for holes were compared with 18 photoemission values from three groups, mostly of simple oxides on GaN. A change of insulator within one group's values was 0.63 eV off, against 1.03 eV for predicting no change, but among the metal oxides alone it was hardly better than predicting no change. Barriers for electrons failed the same check (1.6 eV off, no better than no change), and oxynitrides, the interface's own dipole and the other properties are unchecked.", "properties": {"barrier for holes": {"bar": "missed, with an error in a change of 0.63 eV, where 0.5 was allowed and predicting no change gives 1.03", "least_change_taken_as_resolved": "0.65 eV"}}, "failed": {"barrier for electrons": "an error in a change of 1.63 eV, against a bar of 0.50 and 1.60 for predicting no change"}}, "known_limit": "Against 12 measured cases on GaN and SiC, ten of this method's conduction edges were within about 0.8 eV, as often high as low. MgO's was about 3 eV too low, and that of an oxide of Al and Ti 1.5 eV too high. So a change in the barrier for electrons between insulators was no better than predicting none.", "caveats": ["By our own rule, a cell is partly crystallised if its cations' strongest Bragg peak is over half a perfect crystal's. Glassy ones have 0.15 to 0.4 of it, and some lie between.", "The hybrid's gaps of these glasses can miss those of real films by about 2 eV either way. Silica's is 9.9 eV against a measured 8.9 (Afanas'ev and Stesmans, 2000), and MgO's barriers on GaN are 2.3 eV for holes and 0.1 for electrons, against a measured 1.2 and 2.8 (Supardan and colleagues, 2019)."], "quench_ps": 14.4, "partly_crystallised": false, "density_g_cm3": 3.265, "optical_permittivity_zz": 2.518, "gap_ev": {"r2scan": 4.463, "hse06": 5.707, "dielectric_dependent_pbe0": 8.082, "dielectric_dependent_pbe0_with_vibrations": 7.56}, "cations": {"Ge": {"anions_around": 4.053, "median_bond_angstrom": 1.742}, "Si": {"anions_around": 4.0, "median_bond_angstrom": 1.623}}, "largest_force_left_ev_angstrom": 0.029, "structure_from_learned_potential": {"lattice_angstrom": [[11.747, 0.0, 0.0], [0.0, 11.747, 0.0], [0.0, 0.0, 11.747]], "sites_fractional": [["Si", 0.7732, 0.2554, 0.3724], ["Ge", 0.4065, 0.8323, 0.0913], ["Ge", 0.2474, 0.1735, 0.9153], ["Ge", 0.0781, 0.5854, 0.3856], ["Si", 0.8241, 0.1349, 0.7424], ["O", 0.1004, 0.2034, 0.9284], ["O", 0.727, 0.1253, 0.3859], ["O", 0.4376, 0.3621, 0.0269], ["Si", 0.9146, 0.8803, 0.7313], ["O", 0.4763, 0.9533, 0.0423], ["O", 0.6961, 0.3247, 0.2793], ["O", 0.1886, 0.2783, 0.5713], ["Ge", 0.4344, 0.1524, 0.2925], ["O", 0.8927, 0.2012, 0.8562], ["O", 0.3643, 0.2765, 0.2514], ["O", 0.2886, 0.3022, 0.8467], ["O", 0.4876, 0.7223, 0.7938], ["O", 0.4155, 0.8225, 0.2384], ["O", 0.3763, 0.6209, 0.457], ["Ge", 0.5888, 0.0237, 0.1077], ["O", 0.889, 0.9691, 0.2527], ["Si", 0.7243, 0.8, 0.5715], ["Ge", 0.6733, 0.475, 0.0343], ["Ge", 0.5908, 0.0557, 0.8532], ["O", 0.2972, 0.1702, 0.0546], ["O", 0.9137, 0.4599, 0.6276], ["O", 0.6031, 0.549, 0.9274], ["O", 0.991, 0.9949, 0.0359], ["O", 0.0396, 0.5474, 0.0149], ["Ge", 0.1454, 0.5249, 0.1167], ["O", 0.0376, 0.8383, 0.6825], ["Si", 0.983, 0.4926, 0.7419], ["Si", 0.0322, 0.2442, 0.8184], ["O", 0.7944, 0.7468, 0.2862], ["O", 0.0554, 0.1285, 0.4775], ["O", 0.5316, 0.4694, 0.3743], ["O", 0.5955, 0.8049, 0.619], ["Si", 0.6428, 0.4537, 0.2925], ["O", 0.7515, 0.9081, 0.4872], ["Si", 0.2826, 0.7209, 0.4792], ["O", 0.6915, 0.4419, 0.6856], ["Si", 0.9483, 0.8677, 0.9989], ["O", 0.8975, 0.525, 0.8467], ["Si", 0.5605, 0.3988, 0.6695], ["Si", 0.1343, 0.1505, 0.592], ["O", 0.2011, 0.7428, 0.8448], ["O", 0.4574, 0.1055, 0.8259], ["O", 0.0557, 0.169, 0.7071], ["O", 0.0462, 0.7781, 0.032], ["Si", 0.0388, 0.1991, 0.3587], ["Si", 0.4121, 0.9078, 0.3473], ["O", 0.6608, 0.9255, 0.1924], ["O", 0.2091, 0.3929, 0.102], ["O", 0.8444, 0.163, 0.1098], ["O", 0.3279, 0.4026, 0.4467], ["O", 0.9347, 0.3596, 0.006], ["Ge", 0.3446, 0.0477, 0.7139], ["O", 0.8412, 0.2296, 0.6459], ["O", 0.3522, 0.0293, 0.311], ["O", 0.5109, 0.3716, 0.7931], ["O", 0.603, 0.4863, 0.1635], ["O", 0.7, 0.3304, 0.9887], ["O", 0.8085, 0.538, 0.0512], ["O", 0.4081, 0.9118, 0.6954], ["O", 0.7425, 0.6857, 0.4976], ["O", 0.0586, 0.1276, 0.24], ["O", 0.0442, 0.3767, 0.7883], ["O", 0.3679, 0.5393, 0.8823], ["Ge", 0.7949, 0.865, 0.2021], ["Si", 0.1961, 0.3652, 0.4649], ["Ge", 0.6541, 0.0124, 0.4507], ["O", 0.1224, 0.4817, 0.4828], ["O", 0.4818, 0.4835, 0.5946], ["O", 0.2181, 0.0459, 0.6164], ["O", 0.7602, 0.3477, 0.474], ["O", 0.5948, 0.0649, 0.5759], ["O", 0.1712, 0.7004, 0.3979], ["Ge", 0.1845, 0.7493, 0.9919], ["Si", 0.8071, 0.6485, 0.3813], ["Ge", 0.399, 0.393, 0.8849], ["Si", 0.4303, 0.4943, 0.4661], ["O", 0.5774, 0.2828, 0.5998], ["O", 0.4949, 0.1913, 0.4207], ["O", 0.1357, 0.2984, 0.3582], ["O", 0.469, 0.7089, 0.0381], ["O", 0.8163, 0.8037, 0.6743], ["O", 0.9393, 0.6266, 0.4128], ["O", 0.6956, 0.1344, 0.7813], ["O", 0.3413, 0.8414, 0.4445], ["O", 0.6576, 0.0781, 0.9879], ["O", 0.5433, 0.1355, 0.1924], ["Ge", 0.8287, 0.2574, 0.9985], ["Ge", 0.4809, 0.634, 0.9111], ["Ge", 0.951, 0.0676, 0.159], ["Si", 0.51, 0.1732, 0.5565], ["O", 0.2415, 0.7243, 0.6111], ["O", 0.3942, 0.1573, 0.6223], ["O", 0.9184, 0.863, 0.8666], ["O", 0.9089, 0.2468, 0.3465], ["O", 0.7444, 0.5371, 0.3327], ["O", 0.235, 0.637, 0.0782], ["O", 0.8811, 0.0145, 0.7114], ["Ge", 0.7983, 0.3692, 0.6128], ["Ge", 0.3281, 0.3049, 0.1119], ["O", 0.5406, 0.9414, 0.3853], ["O", 0.079, 0.5318, 0.2476], ["Ge", 0.1346, 0.7279, 0.7127], ["O", 0.8338, 0.8288, 0.0643], ["Si", 0.5211, 0.8408, 0.731], ["Si", 0.9186, 0.4956, 0.9802], ["O", 0.2495, 0.0528, 0.833], ["O", 0.0678, 0.5949, 0.7131], ["O", 0.2704, 0.8596, 0.0396], ["O", 0.6057, 0.9128, 0.8144]]}, "structure_after_r2scan": {"lattice_angstrom": [[11.705, 0.178, -0.022], [0.178, 11.391, -0.017], [-0.022, -0.017, 11.941]], "sites_fractional": [["Si", 0.7762, 0.2614, 0.3864], ["Ge", 0.3986, 0.8315, 0.0966], ["Ge", 0.2487, 0.1616, 0.9107], ["Ge", 0.0886, 0.5948, 0.3834], ["Si", 0.8193, 0.1449, 0.7416], ["O", 0.0998, 0.1915, 0.9254], ["O", 0.7311, 0.131, 0.4125], ["O", 0.4303, 0.3609, 0.0142], ["Si", 0.911, 0.8878, 0.7417], ["O", 0.4586, 0.9579, 0.0452], ["O", 0.6886, 0.3228, 0.2965], ["O", 0.1811, 0.2807, 0.5722], ["Ge", 0.4403, 0.1543, 0.2863], ["O", 0.8929, 0.2002, 0.8564], ["O", 0.3688, 0.2806, 0.2384], ["O", 0.2819, 0.2948, 0.8414], ["O", 0.4985, 0.7176, 0.788], ["O", 0.4234, 0.8125, 0.2393], ["O", 0.3562, 0.6233, 0.452], ["Ge", 0.5819, 0.0194, 0.0985], ["O", 0.8714, 0.974, 0.2486], ["Si", 0.7408, 0.7897, 0.5748], ["Ge", 0.6596, 0.468, 0.0371], ["Ge", 0.5914, 0.0574, 0.8468], ["O", 0.3013, 0.1599, 0.0472], ["O", 0.9058, 0.4906, 0.6568], ["O", 0.5907, 0.5378, 0.927], ["O", 0.0072, 0.9739, 0.0518], ["O", 0.0061, 0.5549, 0.0921], ["Ge", 0.1478, 0.5216, 0.1248], ["O", 0.0427, 0.8495, 0.7141], ["Si", 0.989, 0.508, 0.7641], ["Si", 0.0326, 0.2403, 0.8181], ["O", 0.7829, 0.7587, 0.2984], ["O", 0.0537, 0.1247, 0.4796], ["O", 0.5203, 0.4743, 0.3741], ["O", 0.6096, 0.7909, 0.6169], ["Si", 0.6301, 0.4546, 0.293], ["O", 0.7604, 0.904, 0.4959], ["Si", 0.2747, 0.7364, 0.4829], ["O", 0.6798, 0.4559, 0.6809], ["Si", 0.9496, 0.8606, 0.9931], ["O", 0.9227, 0.5515, 0.8776], ["Si", 0.5543, 0.4015, 0.6615], ["Si", 0.133, 0.1487, 0.5915], ["O", 0.2382, 0.7548, 0.8407], ["O", 0.4539, 0.1045, 0.8244], ["O", 0.0563, 0.1659, 0.7063], ["O", 0.0465, 0.7619, 0.9684], ["Si", 0.0377, 0.1941, 0.3607], ["Si", 0.4209, 0.9051, 0.3439], ["O", 0.6541, 0.9014, 0.1606], ["O", 0.1951, 0.3791, 0.0951], ["O", 0.8516, 0.156, 0.1008], ["O", 0.3234, 0.3963, 0.4464], ["O", 0.9343, 0.3642, 0.0086], ["Ge", 0.3492, 0.0477, 0.709], ["O", 0.841, 0.2485, 0.6555], ["O", 0.3601, 0.0282, 0.2993], ["O", 0.5061, 0.3601, 0.78], ["O", 0.5879, 0.4743, 0.1639], ["O", 0.6988, 0.3232, 0.9889], ["O", 0.7881, 0.5404, 0.0565], ["O", 0.4199, 0.9108, 0.6842], ["O", 0.7725, 0.6737, 0.5012], ["O", 0.061, 0.1157, 0.2469], ["O", 0.0405, 0.3778, 0.7952], ["O", 0.3631, 0.5371, 0.8604], ["Ge", 0.7925, 0.859, 0.1945], ["Si", 0.1908, 0.3661, 0.4655], ["Ge", 0.6578, 0.008, 0.4576], ["O", 0.1182, 0.489, 0.4858], ["O", 0.4692, 0.4888, 0.5916], ["O", 0.2249, 0.044, 0.6114], ["O", 0.785, 0.3677, 0.4783], ["O", 0.5863, 0.0587, 0.5761], ["O", 0.1509, 0.7271, 0.4187], ["Ge", 0.1929, 0.7454, 0.9792], ["Si", 0.8085, 0.6441, 0.3725], ["Ge", 0.3944, 0.3861, 0.8716], ["Si", 0.4183, 0.4957, 0.4644], ["O", 0.5804, 0.2879, 0.5837], ["O", 0.4869, 0.1884, 0.4188], ["O", 0.1307, 0.2976, 0.3607], ["O", 0.4523, 0.7073, 0.0271], ["O", 0.8287, 0.7967, 0.6797], ["O", 0.9424, 0.6054, 0.3643], ["O", 0.6904, 0.1458, 0.7798], ["O", 0.3442, 0.8497, 0.4417], ["O", 0.6502, 0.0745, 0.9822], ["O", 0.5559, 0.1309, 0.1954], ["Ge", 0.834, 0.2573, 0.996], ["Ge", 0.4717, 0.6314, 0.9018], ["Ge", 0.9549, 0.0599, 0.1623], ["Si", 0.5063, 0.1758, 0.5524], ["O", 0.2452, 0.7406, 0.6151], ["O", 0.395, 0.1689, 0.6263], ["O", 0.8892, 0.8931, 0.8754], ["O", 0.907, 0.2429, 0.3429], ["O", 0.7281, 0.5448, 0.3243], ["O", 0.2292, 0.6116, 0.0421], ["O", 0.8746, 0.0213, 0.7018], ["Ge", 0.8011, 0.3931, 0.6193], ["Ge", 0.3255, 0.3006, 0.1008], ["O", 0.5523, 0.9364, 0.3789], ["O", 0.1655, 0.5485, 0.2658], ["Ge", 0.1486, 0.7374, 0.7241], ["O", 0.8569, 0.8032, 0.0743], ["Si", 0.5324, 0.8358, 0.7236], ["Si", 0.9123, 0.5068, 0.0063], ["O", 0.2527, 0.0396, 0.8258], ["O", 0.0851, 0.6001, 0.7321], ["O", 0.2533, 0.8511, 0.0643], ["O", 0.6151, 0.9118, 0.8048]]}, "run_times": ["r²SCAN and HSE06 on the channel's crystal in our DFT code (8 atoms): 8 s on 16 vCPUs (Intel Xeon).", "melt, quench and vibrations of the glass with PET-MAD, 6 runs (114 atoms): 1,034 to 2,218 s each on 4 vCPUs (AMD EPYC, Intel Xeon).", "r²SCAN relaxation of the glass in our DFT code, 6 runs (114 atoms): 96 to 491 s each on 16 vCPUs (AMD EPYC).", "levels of the glass in our DFT code, once with HSE06 and twice with dielectric-dependent PBE0, 6 runs (114 atoms): 272 to 315 s each on 16 vCPUs (AMD EPYC).", "melt and quench of the insulator on the channel with PET-MAD, 10 runs (288 atoms): 1,221 to 1,894 s each on 16 vCPUs (AMD EPYC, Intel Xeon).", "r²SCAN relaxation of the stack in our DFT code, 10 runs (384 atoms): 221 to 1,138 s each on 16 vCPUs (AMD EPYC, Intel Xeon)."]}